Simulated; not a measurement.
{"property": "capture of carriers at a defect's level", "host": "zinc-blende AlAs", "formula": "AlAs", "space_group": "F-43m", "defect": "O on a site of As", "symbol": "O_As", "level": "(0/-1)", "series": ["Capture at the levels of O_As in zinc-blende AlAs", "Capture at the (0/-1) level of O_As in zinc-blende AlAs, alone and with a neighbouring defect", "Capture at the (0/-1) level of defects on a site of As in zinc-blende AlAs", "Capture at the (0/-1) level of O on an anion's site, in several hosts"], "method": "Every value is calculated by DFT, and not measured, in our plane-wave PAW DFT code. Each is under its method's name: the screened hybrid HSE06; DD-r²SCAN, which is r²SCAN with a share of 1/ε∞ = 0.121 of unscreened exact exchange; the middle-range hybrid HISS; or plain r²SCAN, whose gap is too narrow. The cell has 216 sites, on r²SCAN's lattice, with a shifted 2×2×2 k-mesh and smooth cutoffs centred on 510 eV (HSE06 and HISS) and 540 eV (DD-r²SCAN and r²SCAN). The defect's runs and the band edges take large frozen cores for As. Each charge's start came from a search of many sites, shapes and spins in r²SCAN and HSE06, on an earlier build. HSE06 relaxed those starts. To find two states that a downhill path joins, one charge's structure is then given the other charge and relaxed. Each method relaxed both states at those spins, and followed each along the line through the minima, with closed shells kept unpolarised. Lower electronic states were searched for at both minima's structures, and not at the other points. The points take a looser SCF tolerance than the default, which moved a test's energy by under 0.2 meV. Where the carrier leaves its orbital on the defect, the difference of the two curves is extended as a straight line. Levels have Kumagai and Oba's correction (Phys. Rev. B 89, 195205), and count from that method's own band edges. The ions beyond the cell are added, as a second vibration that a point charge displaces, to the relaxation energies, Huang–Rhys factors, light, barriers and cross-sections. Cross-sections follow Alkauskas, Yan and Van de Walle (Phys. Rev. B 90, 075202), on each method's anharmonic curves. All take HSE06's electron–phonon coupling with the bands within 26 meV of the edge, uncorrected for the cell's charge, and a point charge's Sommerfeld factor at HSE06's harmonic mean mass. That analysis is by our own code. There is no spin–orbit coupling, dispersion term, vibrational entropy or narrowing of the gap by vibrations.", "lab_check": {"result": "This kind missed most of the marks that were set before it was compared with measurements. Only its levels passed. The figures are HSE06's, mostly for Si, Ge and GaN, and no gate oxide or silicon nitride was checked.", "levels": "Passed in HSE06 and DD-r²SCAN, and missed in the other two. 55 of 57 were found, and missed by 0.13 eV on average (10% of the gap), and by up to 0.67. DD-r²SCAN's missed by 0.13, HISS's by 0.18 and r²SCAN's by 0.28. Differences within a host missed by 0.14 eV, which is 90% of their mean size, though those over 0.2 eV had the right sign in 93% of pairs. The only three in oxides (Ga₂O₃ and ZnO) were all about 0.4 eV too shallow (34 to 71% of their depth). HSE06's gaps of GaN and AlN are 8% too narrow, and the other hybrids' 5 to 16% too wide. Oxides' gaps may be further off.", "relaxation_energies": "Missed. 20 were too large by 0.17 eV on average (53% of the measured mean), as an offset and not a factor, and the other hybrids' were larger still. In GaN about 0.07 eV of that comes from how the measured ones are defined. Changes within a host were good to 28%, and those over 0.1 eV had the right sign in 96% of pairs. Ten phonon energies were 37% too low, largely as they leave out the ions beyond the cell.", "light": "Missed. All 16 energies were too low, by 0.45 eV on average (17%; DD-r²SCAN's missed by 12% and HISS's by 11%) and by up to 1.3 in ZnO, though changes over 0.2 eV within a host all had the right sign. Ten widths in GaN were within 11% on average, but their order was unreliable.", "cross_sections": "Missed badly. 30 of 44 got a value. The 16 that release under three times their relaxation energy were off by a median factor of 10, and by up to 10⁵. The other 14 were off by a median factor of about 6,000, and by up to 10¹⁰ or more, nearly all too low, as were all 7 at attractive centres.", "barriers": "Missed. The cross-sections' own had a value for only 11, which missed by 0.02 eV on average, or as much as their size. Of the 16 classical barriers on the curves, 8 were under 0.1 eV, and the rest were 0.12 to 2.3 eV. So a high barrier or a small cross-section here doesn't show that the real capture is slow."}, "known_error": "A random sample, of 69 levels of 25 defects, was repeated in HSE06 in a cell about twice as large, at one k-point. In gaps over 2 eV the levels moved by 0.3% of the gap on average, the relaxation energies by 1.5% of their mean and the barriers by 5% of theirs. In narrower gaps those were 1.3%, 7% and 27%, the last mostly in a few cases. Cross-sections typically moved under twofold, but at worst by over 10⁵ (in Ge). By the later, fuller set of those repeats, about one in nine distances between the minima, and one in seven Huang–Rhys factors, moved by 10% or more. Searching 26 crossings in all coordinates changed their barriers by about 20% of their mean, and lowered 5 by over 0.1 eV. In a small cell, VASP's HSE06 repeated 172 sums of the two relaxation energies to 0.3% of their mean in the wider gaps, and to 0.5% in the narrower. In one more it ended in another electronic state, and was 55% higher. A barrier that rests on an extended curve is rough. Searching 61 defects again, with three times the random moves, found a lower state at 7 of their 183 stable charges (4%).", "definitions": "Q is the mass-weighted distance along the straight line from the higher charge's minimum (x = 0) to the lower's (x = 1). A charge's relaxation energy is its energy at the other's structure above its own minimum. Its phonon energy is from the cell's curvature along Q about that minimum, and its Huang–Rhys factor counts the phonons in its relaxation. A barrier on the curves is the least classical energy at which the two states meet, with the carrier at its band's edge. Tunnelling or a crossing off the line can make a real activation energy far lower, and a repulsive centre's field adds to it. Marcus's is (released − λ)²/4λ, for the mean relaxation energy λ, where the two are within twofold. A capture is inverted if it releases more than the final charge's relaxation energy. Light's energies are vertical ones, between the level and that band's edge. They're given where they lie in the gap and both charges keep the carrier on the defect, and don't show that it glows. A width is at half height, for a Gaussian. It takes one vibration along the line for all those in the cell, and so is narrower than they would give wherever soft and stiff ones both take part. A cross-section is for direct capture by many phonons alone, into one final structure, and is the coefficient over √(3kT/m), with the density-of-states mass. It leaves out capture through excited or hydrogen-like states, other vibrations, Auger capture and light, so a real one can be far larger. The carrier is taken to be in its band, though many oxides trap holes by themselves. A host's atom between the sites, with an empty site beside it, has sometimes just swung aside by about 1 Å, with its bonds whole. A small v is a vacancy.", "notes_with_values_in_HSE06_unless_they_name_another_method": ["Some of these results are doubtful; see the notes after them."], "band_gap_eV": {"HSE06": 2.09, "DD-r²SCAN": 2.35, "HISS": 2.38, "r²SCAN": 1.81}, "level_above_valence_band_eV": {"HSE06": 1.43, "DD-r²SCAN": 1.61, "HISS": 1.75, "r²SCAN": 1.26}, "distance_between_the_minima_u½Å": {"HSE06": 6.87, "DD-r²SCAN": 6.82, "HISS": 6.82, "r²SCAN": 6.83}, "longest_move_of_an_atom_Å": {"HSE06": 0.71, "DD-r²SCAN": 0.73, "HISS": 0.75, "r²SCAN": 0.72}, "part_of_each_relaxation_energy_from_ions_beyond_the_cell_eV": 0.03, "states": [{"charge": 0, "net_spin_μB": 1, "structure_in_HSE06": "One O lies 0.72 Å from a 4-fold site of As, with 3 Al at 1.90 Å.", "relaxation_energy_eV": {"HSE06": 0.89, "DD-r²SCAN": 0.95, "HISS": 1.05, "r²SCAN": 0.86}, "phonon_energy_meV": {"HSE06": 15, "DD-r²SCAN": 16, "HISS": 17, "r²SCAN": 15}, "Huang_Rhys_factor": {"HSE06": 59.0, "DD-r²SCAN": 59.0, "HISS": 62.0, "r²SCAN": 56.0}}, {"charge": -1, "net_spin_μB": 0, "structure_in_HSE06": "One O lies 0.86 Å from a 4-fold site of As, with 3 Al at 1.84 to 1.98 Å. Of the host's other atoms, these have drawn together: Al–Al from 4.02 to 2.75 Å.", "relaxation_energy_eV": {"HSE06": 0.66, "DD-r²SCAN": 0.69, "HISS": 0.71, "r²SCAN": 0.64}, "phonon_energy_meV": {"HSE06": 22, "DD-r²SCAN": 23, "HISS": 24, "r²SCAN": 22}, "Huang_Rhys_factor": {"HSE06": 29.0, "DD-r²SCAN": 30.0, "HISS": 29.0, "r²SCAN": 28.0}}], "electron_capture": {"reaction": "O_As(0) + e⁻ → O_As(-1)", "centre": "neutral", "energy_released_eV": {"HSE06": 0.66, "DD-r²SCAN": 0.74, "HISS": 0.63, "r²SCAN": 0.55}, "barrier_on_the_curves_eV": {"HSE06": 0.0, "DD-r²SCAN": 0.01, "HISS": 0.01, "r²SCAN": 0.02}, "Marcus's_barrier_eV": {"HSE06": 0.0, "DD-r²SCAN": 0.0, "HISS": 0.02, "r²SCAN": 0.01}, "absorbed_light_that_frees_the_carrier_eV": {"HSE06": 1.55, "DD-r²SCAN": 1.69, "HISS": 1.69, "r²SCAN": 1.4}, "doubts_on_the_cross_section": "A value over 1.2e-13 cm² passes what s-wave scattering allows at 300 K, so it only shows that the capture is very fast.", "direct_multiphonon_cross_section_at_300_K_cm²": {"HSE06": 2.4e-13, "DD-r²SCAN": 1.7e-13, "HISS": 1.2e-13, "r²SCAN": 9e-14}, "its_range_among_the_hybrids_in_decades": 0.3, "in_HSE06": {"coupling_eV_per_u½Å": 0.019, "coupling_taken_at": "O_As(-1)", "Sommerfeld_factor_at_300_K": 1.0, "coefficient_at_300_K_cm³_per_s": 4.6e-06, "cross_section_cm²": {"150 K": 4.1e-13, "450 K": 1.6e-13}, "its_activation_energy_near_300_K_eV": -0.02}}, "hole_capture": {"reaction": "O_As(-1) + h⁺ → O_As(0)", "centre": "attractive", "energy_released_eV": {"HSE06": 1.43, "DD-r²SCAN": 1.61, "HISS": 1.75, "r²SCAN": 1.26}, "barrier_rests_on_an_extended_curve_in": "HSE06, DD-r²SCAN, HISS and r²SCAN", "Marcus's_barrier_eV": {"HSE06": 0.14, "DD-r²SCAN": 0.19, "HISS": 0.21, "r²SCAN": 0.09}, "emitted_light_eV": {"HSE06": 0.54, "DD-r²SCAN": 0.66, "HISS": 0.69, "r²SCAN": 0.41}, "its_width_at_0_K_eV": {"HSE06": 0.24, "DD-r²SCAN": 0.25, "HISS": 0.27, "r²SCAN": 0.22}, "absorbed_light_that_frees_the_carrier_eV": {"DD-r²SCAN": 2.3}, "doubts_on_the_cross_section": "In r²SCAN the curves cross close to the minimum at which the coupling was taken, where a coupling that is linear in the move vanishes, so the cross-section may be off tenfold or more, mostly by being too small. An attractive centre often captures much faster through its hydrogen-like states.", "direct_multiphonon_cross_section_at_300_K_cm²": {"HSE06": 5.3e-16, "DD-r²SCAN": 5.9e-17, "HISS": 7.1e-17, "r²SCAN": 3.8e-15}, "its_range_among_the_hybrids_in_decades": 1.0, "in_HSE06": {"coupling_eV_per_u½Å": 0.048, "coupling_taken_at": "O_As(-1)", "Sommerfeld_factor_at_300_K": 8.0, "coefficient_at_300_K_cm³_per_s": 6.4e-09, "cross_section_cm²": {"150 K": 9.9e-17, "450 K": 1.6e-15}, "its_activation_energy_near_300_K_eV": 0.07}}, "agreement_between_methods": {"the_level_lies": {"in the gap's upper half": "HSE06, DD-r²SCAN, HISS and r²SCAN"}, "the_lower_barrier_on_the_curves_is": {"the electron's": "HSE06, DD-r²SCAN, HISS and r²SCAN"}, "the_electron's_capture_is": {"not inverted": "HSE06, HISS and r²SCAN", "inverted": "DD-r²SCAN"}, "the_hole's_capture_is": {"inverted": "HSE06, DD-r²SCAN, HISS and r²SCAN"}, "range_of_λ_among_the_hybrids_as_percent_of_its_mean": 13}, "atoms_in_HSE06": {"orbital_that_takes_the_carrier": "By Löwdin's projections at x = 0.5 and one k-point, which can make like atoms differ, it has 37% on Al4 (mostly p), 14% on Al3 (mostly p) and 7% on O1 (mostly p), and 7% on the half of the atoms that is furthest from the defect.", "bonds_and_near_distances_that_change_most_Å_from_0_to_-1": ["Al3–Al4 3.888 → 2.748", "As1–Al3 2.465 → 2.855", "Al4–As4 2.448 → 2.617", "Al3–As2 2.524 → 2.613", "Al3–As3 2.524 → 2.613", "Al3–O1 1.903 → 1.978"], "columns": "atom | place at x = 0, in Å from the defect's middle | move to x = 1, in Å | moments at x = 0 and 1, in μB | Bader charges likewise", "nearest_atoms": ["O1 | 0.00 0.00 0.00 | 0.09 -0.32 -0.09 | 0.07 0.00 | -1.83 -1.82", "Al1 | 1.47 -0.85 0.85 | 0.02 -0.19 0.01 | 0.04 0.00 | 2.17 2.20", "Al2 | -0.85 -0.85 -1.47 | -0.01 -0.19 -0.02 | 0.04 0.00 | 2.17 2.20", "Al3 | -0.85 1.47 0.85 | 0.50 0.08 -0.50 | 0.04 0.00 | 2.17 1.69", "Al4 | 1.88 1.88 -1.88 | -0.32 0.15 0.32 | 0.39 0.00 | 1.57 1.28", "As1 | -2.41 0.38 2.41 | 0.19 0.11 -0.19 | 0.00 0.00 | -2.07 -1.96", "As2 | -2.30 3.12 -0.40 | 0.02 0.03 -0.01 | 0.01 0.00 | -2.05 -2.02", "As3 | 0.40 3.12 2.30 | 0.01 0.03 -0.02 | 0.01 0.00 | -2.06 -2.02", "As4 | 3.28 0.44 -3.28 | -0.20 0.10 0.20 | 0.05 0.00 | -2.09 -2.03", "As5 | 3.28 3.28 -0.44 | 0.02 0.06 0.02 | 0.05 0.00 | -2.09 -2.09"]}, "curves_in_HSE06": {"columns": "x | Q in u½Å | the cell's energy in eV above its own minimum, of O_As(0) | of O_As(-1). Brackets mark a point that the curve leaves out, as one charge's electrons are changing their state there or before it, and a dash one that wasn't obtained.", "points": ["-1.11 | -7.65 | 2.619 | 3.417", "-0.85 | -5.87 | 1.421 | 2.215", "-0.60 | -4.11 | 0.629 | 1.413", "-0.38 | -2.59 | 0.225 | 0.985", "0.00 | 0.00 | 0.000 | 0.635", "0.17 | 1.15 | 0.030 | 0.546", "0.33 | 2.29 | 0.103 | 0.449", "0.50 | 3.44 | 0.209 | 0.327", "0.67 | 4.58 | 0.356 | 0.187", "0.83 | 5.73 | 0.564 | 0.059", "1.00 | 6.87 | 0.861 | 0.000", "1.27 | 8.74 | (1.550) | 0.284", "1.38 | 9.47 | – | 0.635", "1.52 | 10.46 | – | 1.456", "1.65 | 11.34 | – | 2.667"]}, "host_crystal": {"primitive_cell_Å": ["2.8394 -2.8394 0.0000", "-2.8394 0.0000 -2.8393", "2.8394 2.8394 0.0000"], "supercell_matrix": [[-3, -6, -3], [-3, 0, 3], [-3, 0, -3]], "nearest_image_Å": 17, "means_over_directions_in_r²SCAN": {"optical_permittivity": 8.26, "static_permittivity": 10.3, "mean_longitudinal_optical_phonon_meV": 49}, "masses_of_one_band_and_valley_in_HSE06": {"electron": {"density_of_states": 0.35, "harmonic_mean": 0.31}, "hole": {"density_of_states": 0.94, "harmonic_mean": 0.25}}}, "notes_on_the_results": {"notes_with_values_in_HSE06_unless_they_name_another_method": ["In HSE06, DD-r²SCAN, HISS and r²SCAN an atom moves by over 0.6 Å, so one straight vibration describes the change only roughly."]}, "run_times": ["HSE06 relaxation and search for lower electronic states in our DFT code, 3 runs (216 atoms): 50 to 91 s each on one H100.", "HSE06 in our DFT code: both charges' relaxations, the points of both curves, and the searches for lower electronic states (216 atoms): 685 s on one H100.", "HSE06 relaxation of the perfect supercell, and band edges in the primitive cell, in our DFT code (216 atoms): 20 s on one H100.", "HSE06 electron–phonon couplings with the band edges in our DFT code (216 atoms): 175 s on one H100.", "DD-r²SCAN in our DFT code: both charges' relaxations, the points of both curves, and the searches for lower electronic states (216 atoms): 1,203 s on one H100.", "DD-r²SCAN relaxation of the perfect supercell, and band edges in the primitive cell, in our DFT code (216 atoms): 25 s on one H100.", "HISS in our DFT code: both charges' relaxations, the points of both curves, and the searches for lower electronic states (216 atoms): 732 s on one H100.", "HISS relaxation of the perfect supercell, and band edges in the primitive cell, in our DFT code (216 atoms): 29 s on one H100.", "r²SCAN in our DFT code: both charges' relaxations, the points of both curves, and the searches for lower electronic states (216 atoms): 5,826 s on 32 vCPUs (AMD EPYC 9755).", "r²SCAN relaxation of the perfect supercell, and band edges in the primitive cell, in our DFT code (216 atoms): 123 s on 32 vCPUs (AMD EPYC 9755)."]}